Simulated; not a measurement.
{"formula": "TlAg3ZrTe4", "space_group": "P-43m", "property": "effective masses", "method": {"name": "r²SCAN+rVV10 without spin–orbit coupling or phonons, as the bare bands' conductivity masses, averaged over each edge's carriers at 300 K", "program": "The DFT code and BoltzTraP2 26.3.1", "known_error": "Without spin–orbit coupling, masses in compounds of Tl, Pb, Bi, Po or At can be far off, and in our tests on two lead chalcogenides were about four times the measured ones or more."}, "notes": ["The distance to the next band is the least at one k-point, among the states within 0.1 eV of the edge.", "Spin–orbit coupling on its heavy atoms can change the masses markedly.", "Spin–orbit coupling splits a degenerate valence top, and in our tests on nine cubic crystals made the holes' density-of-states mass 1.8 times lighter.", "The remaining notes are on the crystal's structure and ground state.", "r²SCAN+rVV10 puts Cu's and Ag's filled d levels too high, so such a compound's gap is typically 0.6 to 1.1 eV too narrow, and can close.", "With spin–orbit coupling a gap in r²SCAN+rVV10 is usually too narrow, so it needn't be nearer the real one than the gap without."], "structure": {"cell": {"a": 6.767}, "sites": [["Tl", "1a", 0, 0, 0], ["Ag", "3c", 0, 0.5, 0.5], ["Zr", "1b", 0.5, 0.5, 0.5], ["Te", "4e", 0.2673, 0.2673, 0.2673]], "relaxed_in": "r²SCAN+rVV10", "starting_structure": "a calculated one from the Open Quantum Materials Database"}, "values": {"electron_mass_mₑ": 0.89, "electron_density_of_states_mass_mₑ": 1.8, "effective_density_of_conduction_states_at_300_K_per_cm3": 6e+19, "conduction_bottom_at": "X", "distance_to_the_next_conduction_band_eV": 0.41, "hole_mass_mₑ": 0.71, "hole_density_of_states_mass_mₑ": 2.1, "effective_density_of_valence_states_at_300_K_per_cm3": 7.7e+19, "valence_top_at": "R", "distance_to_the_next_valence_band_eV": 0.0}, "ground_state": {"method": "r²SCAN+rVV10", "program": "dft", "energy_above_hull_meV_per_atom": 115, "magnetic_order": "none"}, "notes_on_the_results": {"notes": ["Three bands meet at the valence top, to within 5 meV."]}, "run_times": {"this_property": ["r²SCAN+rVV10 single point with band energies, 2 runs (9 atoms, 32 k-points): 9 s (bands at 19 k-points) and 32 s (bands at 51 k-points) on 4 vCPUs (Intel Xeon).", "r²SCAN+rVV10 single point with band energies, 4 runs (9 atoms, 32 k-points): from 15 s (bands at 179 k-points) to 33 s (bands at 320 k-points) on 16 vCPUs, summing to 1.8 min.", "BoltzTraP2, band interpolation and Boltzmann transport (9 atoms, 4 bands, 315 irreducible k-points): 7 s on 4 vCPUs (AMD EPYC).", "Together these used 31 vCPU-minutes."]}}